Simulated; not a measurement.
{"formula": "HfO2", "space_group": "P2_1/c", "property": "point defect", "of": {"defect": "Bi on Hf's site"}, "method": {"name": "HSE06 supercell at one k-point, with the atoms relaxed from where r²SCAN left them after a search in PBEsol, and corrected for its size, with r²SCAN's changes of energy in a larger supercell of 144 atoms", "program": "VASP 6.6.1, with our DFT code for the band gap and the permittivities, and pydefect 0.10.1 for the correction", "known_error": "This sort of defect wasn't checked systematically, but donors' levels deeper than 0.1 eV were 0.3 eV from measured ones on average, and anion vacancies' 0.5 eV; those tests had no larger supercell and no relaxation in the hybrid. This method failed a later check on impurities of many sorts, though it would have passed without the cases in Ge. It missed 11 of 52 measured levels, and we allowed at most a fifth. With each missed one put at a band edge, it was off by 17% of the gap on average, and a guess of mid-gap by 24%. That leaves out 54 more, which it hadn't settled or hadn't been run for. Of the 33 in hosts other than Ge it missed 2, and was off by 9%, against that guess's 24%."}, "notes": ["Charges from +1 to −1 were calculated, in a supercell of 72 atoms whose images lie 9.5 Å apart. There, at one mean-value k-point, away from Γ, VASP relaxed 21 defect structures with PBEsol, and then, with r²SCAN, the best at each charge that the defect held. A relaxation stops, often at its first step in the second functional, once it is predicted to gain under 4 meV more in the first or 8 meV in the second, and that gain is counted. One that runs out of steps may have up to 50 meV left. The size correction (after Kumagai and Oba) uses a static permittivity of 15 to 20 by axis.", "Spin–orbit coupling is left out, and could move a level in the 6p shell of Bi by half an eV or more, though hardly one in its 6s shell.", "Only the nearest neighbours are listed, so longer bonds may be left out.", "The remaining notes are on the crystal's structure and ground state.", "The gap in r²SCAN is typically 20 to 30% too narrow, by our tests."], "caution": "Some of these results are doubtful; see the notes after them.", "values": {"host_band_gap_eV": 5.72, "stable_charges": [1, -1], "further_charges_may_be_stable": true, "transition_levels": [{"charges": "+1/-1", "above_valence_band_eV": 1.85, "below_conduction_band_eV": 3.87}]}, "structure": {"cell": {"a": 5.115, "b": 5.181, "c": 5.296, "beta": 99.48}, "sites": [["Hf", "4e", 0.2238, 0.0419, 0.2918], ["O", "4e", 0.0519, 0.7424, 0.5216], ["O", "4e", 0.4302, 0.1667, 0.6556]], "relaxed_in": "r²SCAN", "starting_structure": "a measured one from the Crystallography Open Database"}, "ground_state": {"method": "r²SCAN", "program": "our DFT code", "energy_above_hull_meV_per_atom": 0, "magnetic_order": "none"}, "notes_on_the_results": {"notes": ["VASP then relaxed the perfect cell and four of the defect's structures in HSE06, on the same lattice. The perfect cell's atoms moved by up to 0.01 Å, which gained 0.02 eV, and the defect's structures were given the same moves beforehand. The valence-band top is the perfect cell's highest level, moved by r²SCAN's step from its k-point to the true top. The gap of 5.72 eV is HSE06's by our DFT code on r²SCAN's structure, plus the 0.03 eV by which relaxing widened it at the cell's k-point. These values leave out spin–orbit coupling, which hardly changes the ground state's gap.", "With r²SCAN, VASP also relaxed the states that are stable or nearly so in a larger supercell, of 144 atoms whose images lie 12.4 Å apart, and corrected them likewise. That changed their energies by +0.02 eV at +1, −0.03 eV at 0 and −0.07 eV at −1. HSE06 wasn't run in that cell, and its energies at those charges are given the same changes.", "As the Fermi level rises through the gap, the defect's charge goes from +1 to −1. (+1/−1) lies 1.85 eV above the valence-band top and 3.87 eV below the conduction-band bottom. It takes more than one electron at once, but there the charge 0 lies 0.06 eV higher, so near that a negative U isn't shown.", "Counting from the valence-band top, the study from r²SCAN's energies, in HSE06's gap of 5.69 eV on r²SCAN's structure, has (+1/−1) at 1.89 eV.", "At a charge of +1, it has 7 O at 2.07 to 2.31 Å, where Hf had 7 O at 2.04 to 2.25 Å. At a charge of −1, it has 7 O at 2.18 to 2.48 Å, where Hf had 7 O at 2.04 to 2.25 Å.", "The defect's own relaxation in HSE06 gained 0.01 eV at +1, 0.02 eV at 0 and 0.01 eV at −1.", "The following capture's numbers are only for information, and aren't settled, since one of its two states isn't counted as stable. At a charge of +1 the defect can capture an electron from the conduction-band bottom, which frees 3.81 eV. The atoms then move, by 1.5 amu^½ Å in mass-weighted distance, and give 1.10 eV to phonons, so the emission peaks at 2.71 eV. Of that relaxation, 0.33 eV is the correction for the cell's size, mostly for the ions' polarisation beyond it. The motion and its forces are only those within the cell. By the forces that set off that motion, the phonons' mean energy is 79 meV, and so the Huang–Rhys factor is 14. That makes the band 0.69 eV wide at half its height in the cold, and 0.73 eV at 300 K. The two states' parabolas cross 1.7 eV up, which is the classical barrier to capture without light. Any error in HSE06's gap passes into these energies. This capture is at the level (+1/0), 1.90 eV above the valence-band top and 3.81 eV below the conduction-band bottom. That isn't among the levels above, since the state at a charge of 0 misses being stable by 0.06 eV where it comes nearest. In that state, with one unpaired electron and 67% of the atoms' spin on one Bi and four O, it has 7 O at 2.13 to 2.40 Å, where Hf had 7 O at 2.04 to 2.25 Å.", "HSE06 often makes so wide a gap too narrow, by a few tenths of an eV or, in the widest, by over 2 eV, so levels may lie further from one edge or both than is given, and one just inside the true gap may be missed.", "The functionals r²SCAN and HSE06 agree that this defect can turn positive (a donor level) or negative (an acceptor level), and that it is stable at a charge of +1 and −1. A level counts here however deep it is, and needn't dope the crystal. Further charges may be stable in each. The one level that can be compared is (+1/−1): r²SCAN and HSE06 put it 33% and 32% of the way up their gaps, and differ by 1% of the gap. These results aren't independent: the hybrid starts from r²SCAN's structures and spins and tries no other charge, and r²SCAN takes HSE06's band edges. The defect wasn't calculated in DD-RSH-CAM.", "Across a series of dopants on Hf's site in this crystal, r²SCAN and HSE06 agree on the trend of the levels that both give as values. Among 7 dopants, 18 pairs of those levels have the same charges and lie at least 5% of the gap apart in some functional, and both put 18 of these pairs in the same order. That leaves out any level that one of them doesn't settle, on which they may agree less. On whether a dopant can turn positive, negative, both or neither anywhere in the gap, they agree for 7 of the 7 whose stable charges both give. DD-RSH-CAM has too few of those levels to be compared."]}, "run_times": {"this_property": ["Our DFT code, r²SCAN single point (12 atoms, 72 k-points): 15 s on 4 vCPUs (Intel Xeon).", "Our DFT code, HSE06 single point with band energies (12 atoms, 40 k-points, bands at 5 k-points): 63 s on 16 vCPUs (Intel Xeon).", "Our DFT code, r²SCAN single point with band energies (12 atoms, 126 k-points, bands at 4 k-points): 15 s on 4 vCPUs (Intel Xeon).", "Our DFT code, r²SCAN DFPT Γ-point phonons, permittivity and Born charges with their ground state (12 atoms, 72 k-points, further k-points of its own for the field's response): 29 s on 16 vCPUs (Intel Xeon).", "pydefect, finite-size charge corrections, 34 runs: 2 to 3 s each on 4 vCPUs (AMD EPYC), summing to 85 s.", "Its runs, timed or not, include those on the perfect crystal, and the semilocal search for the defect's structures."]}}